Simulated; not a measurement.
{"formula": "Ag2Ni2RhO6", "space_group": "C2/m", "property": "plasma frequency and Fermi velocity", "method": {"name": "r²SCAN+U (U = 2.4 eV on Ni)", "program": "The DFT code and BoltzTraP2 26.3.1", "known_error": "In our tests on 28 metals, its plasma frequencies missed the measured ones by 13% in the median and were mostly too high, most of all in the magnets Fe and FeSn, at 1.7 and 2.6 times the measured."}, "notes": ["BoltzTraP2 interpolated the bands from 446 irreducible k-points. The sums over the Fermi surface are at 300 K, without spin–orbit coupling. The plasma frequency is Drude's, unscreened. All electrons are taken to have one mean free path λ, which isn't calculated. Correlations that make electrons heavier are left out.", "These figures depend on the U, and this method can leave a real Mott insulator metallic.", "These are the figures of the magnetic order that is given, and can change much with that order.", "The remaining notes are on the crystal's structure and ground state.", "r²SCAN+U can choose the wrong magnetic order, or give one to a crystal that really has none."], "caution": "The crystal's structure or ground state is in some doubt; see the notes after the results.", "structure": {"cell": {"a": 5.167, "b": 8.783, "c": 6.252, "beta": 101.79}, "sites": [["Ag", "4g", 0, 0.1713, 0], ["Ni", "4h", 0, 0.3359, 0.5], ["Rh", "2c", 0, 0, 0.5], ["O", "4i", 0.3735, 0, 0.655], ["O", "8j", 0.1199, 0.1714, 0.3343]], "relaxed_in": "r²SCAN+U (U = 2.4 eV on Ni)", "starting_structure": "a calculated one from the Alexandria database"}, "values": {"plasma_frequency_eV": 1.48, "rms_fermi_velocity_1e5_m_per_s": 1.8, "resistivity_times_mean_free_path_1e-16_ohm_m2": 44.7, "lowest_plasma_frequency_eV": 1.21, "highest_plasma_frequency_eV": 1.7, "resistivity_times_mean_free_path_along_best_axis_1e-16_ohm_m2": 35.4, "resistivity_times_mean_free_path_along_worst_axis_1e-16_ohm_m2": 58.3, "spin_polarisation_of_current_percent": 100}, "ground_state": {"method": "r²SCAN+U", "program": "dft", "energy_above_hull_meV_per_atom": 65, "magnetic_order": "ferrimagnetic"}, "notes_on_the_results": {"notes": ["The plasma frequency is 1.70 eV at 2° from the normal to the bc plane, 1.50 along b and 1.21 at 2° from c, with a root mean square of 1.48.", "The resistivity times λ is 35.4 × 10⁻¹⁶ Ω m² at 4° from the normal to the bc plane, 45.9 along b and 58.3 at 4° from c, with a harmonic mean of 44.7.", "The mean plasma frequency is 1.48 eV for the majority spin and 0.01 eV for the minority spin, which add in squares. In these sums the two spins have 0.33 and 0.00 states per eV and atom. With one relaxation time, the current's spin polarisation is 100%, in favour of the majority spin.", "The remaining notes are on the crystal's structure and ground state.", "The crystal comes out as a metal with its U, which suits insulators: a U favours moments, and an order of charges or orbitals that would open a gap can be missed.", "The ground state leaves out spin–orbit coupling, which is strong on Rh, and can change or remove the moments, and with them the order and any gap."]}, "run_times": {"this_property": ["r²SCAN+U single point with band energies, 3 runs (11 atoms, 700 k-points, spin-polarised): from 24 s (bands at 160 k-points) to 36 s (bands at 320 k-points) on 16 vCPUs (AMD EPYC), summing to 92 s.", "BoltzTraP2, band interpolation and Boltzmann transport, 2 runs (11 atoms): 4 s (6 bands, 160 irreducible k-points) and 4 s (7 bands, 446 irreducible k-points) on 4 vCPUs (AMD EPYC).", "Together these used 25 vCPU-minutes."]}}